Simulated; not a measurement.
{"formula": "BaMgZn2Al", "space_group": "I-4m2", "property": "orbital make-up of the electronic states", "method": {"name": "r²SCAN, with Löwdin's projections of the states", "program": "our DFT code", "known_error": "In our tests on 61 crystals, our DFT code and VASP agreed within 0.05 eV on a centre and 1 point on a share nine times in ten, but another choice of orbitals often changes a share by 10 to 60% of itself, and typically moves a centre by 0.1 eV, or by 0.3 for an early metal's d and 0.7 for a metal's p."}, "notes": ["Our DFT code projects the states on free atoms' orbitals, made orthogonal by Löwdin's method, and our own script averages over energy, so counts and shares are approximate.", "A shell's centre is the mean energy of the middle 80% of its filled states, over all its element's atoms, and its marks are the means around their 10% and 90% points. Its count includes its share of the bonds, so a formally empty shell has one too.", "In our tests against measurement (in arXiv:1505.05245 and arXiv:2007.11150), r²SCAN put the d states of Zn and Cd 1.6 to 3.2 eV too high.", "Energies are from the Fermi level, and states are counted down to −17 eV. A shell may have gaps between its marks, so its centre is a mean and needn't be a level. Weight in a distant band can pull a mark far out, and the centre too.", "Densities of states are of both spins, and are converged to about 5%, except beside narrow peaks and in dips. Those at the Fermi level are averaged over about 0.1 eV, so beside a steep edge they take in its tail.", "The rest of the states lies in shells that aren't named, such as most elements' outer s, or in no orbital, as between the atoms. Most metals' empty p shells aren't projected on, so their neighbours' counts and shares take in part of that weight.", "The empty d shell of Ba is projected on for the shares, and not for the counts.", "The d shell of Ba is wide enough to take in part of the neighbours' states, so its weight at the Fermi level can be too high.", "These states are calculated without spin–orbit coupling, which would split Ba 5p."], "caution": "The crystal's structure or ground state is in some doubt; see the notes after the results.", "structure": {"cell": {"a": 4.574, "c": 11.401}, "sites": [["Ba", "2a", 0, 0, 0], ["Mg", "2c", 0, 0.5, 0.25], ["Zn", "4e", 0, 0, 0.3819], ["Al", "2d", 0, 0.5, 0.75]], "relaxed_in": "r²SCAN", "starting_structure": "a calculated one from the Alexandria database"}, "values": {"filled_shells": {"Ba 5p": {"electrons_per_atom": 6.0, "centre_eV": -13.52, "lower_mark_eV": -13.6, "upper_mark_eV": -13.2}, "Zn 3d": {"electrons_per_atom": 10.0, "centre_eV": -7.27, "lower_mark_eV": -7.5, "upper_mark_eV": -7.1}, "Al 3p": {"electrons_per_atom": 3.4, "centre_eV": -1.95, "lower_mark_eV": -5.6, "upper_mark_eV": -0.3}}, "states_at_the_fermi_level_per_eV_per_atom": 0.44, "mean_states_per_eV_per_atom_in_ranges_from_the_fermi_level": {"−1.5 to 0 eV": 0.53, "−0.3 to 0 eV": 0.51, "0 to 0.3 eV": 0.52, "0 to 1.5 eV": 0.37}, "shares_at_the_fermi_level_percent": {"Ba 5d": 37, "Al 3p": 25, "Zn 3d": 1, "the rest": 37}, "states_at_the_fermi_level_per_eV_per_atom_of_its_element": {"Ba 5d": 0.83, "Zn 3d": 0.007, "Al 3p": 0.55}}, "ground_state": {"method": "r²SCAN", "program": "our DFT code", "energy_above_hull_meV_per_atom": 24, "magnetic_order": "ferromagnetic", "kind_of_order_is_decided_in_this_method": false}, "notes_on_the_results": {"notes": ["Within 1.5 eV of the Fermi level the density of states, per eV and atom and averaged over about 0.1 eV, is highest (0.66) at −0.65 eV. It stays above half of that from −1.83 to +0.93 eV, which reaches beyond those 1.5 eV. Within 1.5 eV of the Fermi level it is lowest (0.21) at +1.20 eV.", "The remaining notes are on the crystal's structure and ground state.", "The magnetic order is undecided, since no order with opposed spins was tried. DFT often gives a metal weak moments that the real one lacks, so this one's may not be real."]}, "run_times": {"this_property": ["Our DFT code, r²SCAN single point with density of states, 2 runs (5 atoms, 9×9×9 k-mesh, 16×16×16 k-mesh for the density of states, spin-polarised): 39 to 42 s each on 16 vCPUs (AMD EPYC).", "Of these, the runs added for the analysis of the shells (methods run: r²SCAN) used 11 vCPU-minutes.", "Of these, the runs added for the analysis of the Fermi level (methods run: r²SCAN) used 10 vCPU-minutes.", "A calculation may also rest on runs that weren't added for it."]}}